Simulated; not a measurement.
{"formula": "YZnAl", "space_group": "P6_3/mmc", "property": "vacancy", "of": {"defect": "Al vacancy", "charge": 0}, "method": {"name": "r²SCAN supercell, relaxed in a fixed cell", "program": "dft", "known_error": "In 25 pure metals the vacancy's energy was 0.3 eV from the measured one on average and up to 1.1 eV off; no alloy or metallic compound was checked, and of magnetic compounds only two oxides, whose O vacancies were 0.3 and 0.9 eV too high."}, "notes": ["It is in a supercell of 48 atoms that repeats every 10.6 Å.", "Its cell was run without spin, so no moment was looked for.", "In the compound the chemical potential of Al is at most its element's, and wherever it is lower, the vacancy costs less by as much.", "The remaining notes are on the crystal's structure and ground state.", "A real form can lie above another if it is made at high pressure or temperature. DFT can also misrank two forms, as r²SCAN puts rutile above anatase, and hcp Co above bcc."], "caution": "Some of these results are doubtful; see the notes after them.", "structure": {"cell": {"a": 4.432, "c": 7.298}, "sites": [["Y", "2a", 0, 0, 0], ["Zn", "2c", "1/3", "2/3", 0.25], ["Al", "2d", "1/3", "2/3", 0.75]], "relaxed_in": "r²SCAN", "starting_structure": "a calculated one from the Materials Project"}, "values": {"formation_energy_with_its_atom_put_in_its_element_eV": 1.93, "the_same_with_no_atom_moved_eV": 2.07, "element_as": "fcc Al (space group Fm-3m)", "change_of_net_moment_muB": null}, "ground_state": {"method": "r²SCAN", "program": "dft", "energy_above_hull_meV_per_atom": 9, "magnetic_order": "none"}, "notes_on_the_results": {"notes": ["Relaxing moves the nearest atoms: 3 Zn by 0.02 Å outwards.", "A learned potential (PET-OMat) finds the crystal itself ready to distort, which may be its own error, so DFT started from the undistorted crystal. Other minima weren't looked for, and one may be lower.", "The remaining notes are on the crystal's structure and ground state.", "The crystal lies 9 meV per atom above another structure of this formula, one built by analogy with a form of HoRhAl, in space group Pnma."]}, "run_times": {"this_property": ["The learned potential PET-OMat, relaxations of a supercell with a vacancy (47 atoms, 1 defect position): 24 s on 16 vCPUs (AMD EPYC).", "r²SCAN relaxation in a fixed cell, 2 runs (16 k-points): 31 s (48 atoms, 4 steps) and 33 s (47 atoms, 5 steps) on 16 vCPUs (Intel Xeon).", "r²SCAN single point, 2 runs (6 atoms): 4 s (128 k-points) and 10 s (1,152 k-points) on 4 vCPUs (AMD EPYC).", "r²SCAN single point, 2 runs (47 atoms): 16 s (16 k-points) and 89 s (144 k-points) on 16 vCPUs (Intel Xeon).", "Together these used 52 vCPU-minutes.", "Its runs, timed or not, include those on the perfect crystal, but not any shared ones behind its element's energy."]}}